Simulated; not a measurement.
{"formula": "MnSb2F12", "space_group": "P-1", "property": "Mössbauer parameters", "of": {"nucleus": "121Sb"}, "method": {"name": "r²SCAN+rVV10", "program": "dft", "known_error": "In our tests its isomer shifts missed 16 measured ones by 0.5 mm/s on average, and its quadrupole couplings missed 83 measured ones of various elements, three of them Sb's, by 10% in the median."}, "notes": ["The parameters are for atoms at rest. Velocities are for the γ ray of 37.13 keV. They are calculated without the U, on the structure and in the magnetic order that r²SCAN+U+rVV10 gave. The coupling is eQVzz, for the ground level's tabulated quadrupole moment Q of −543 mb (Stone, IAEA, INDC(NDS)-0833, 2021).", "The hyperfine field rests on the calculated magnetic order, leaves out its orbital and dipolar parts, and isn't given as a value. At Sb in Pd₂MnSb it was 15% too large (Phys. Rev. C 13, OSTI 7362589).", "The isomer shift is against InSb, from the density at the nucleus by a straight line that is fitted to the measured shifts of 16 sites. In our tests that line put InSb itself at +0.47 mm/s, and not at zero. How well it ranks similar crystals hasn't been tested.", "Spin–orbit coupling is left out, which can move the gradients at and beside Sb. In our tests it moved some heavy elements' by next to nothing, and Bi's in Bi₂Se₃ by over half.", "The gradients are those of the magnetic state, whose order, uneven filling of the orbitals or slight distortion can give a site a gradient or an asymmetry that the structure's symmetry forbids.", "The remaining notes are on the crystal's structure and ground state.", "A crystal with this formula and space group has been made, but this one began from another, predicted structure, and needn't have the same arrangement of atoms.", "In our tests on five chlorides and bromides, the gap in r²SCAN with a U was up to 1.5 eV too narrow. We have tested no fluoride, whose gap may be several eV too narrow.", "r²SCAN+U+rVV10 can choose the wrong magnetic order, or give one to a crystal that really has none."], "structure": {"cell": {"a": 5.007, "b": 5.01, "c": 9.334, "alpha": 79.96, "beta": 84.71, "gamma": 60.21}, "sites": [["Mn", "1a", 0, 0, 0], ["Sb", "2i", 0.3294, 0.2485, 0.2698], ["F", "2i", -0.0053, 0.7796, 0.6302], ["F", "2i", 0.0395, 0.5945, 0.1323], ["F", "2i", 0.3205, -0.0011, 0.1328], ["F", "2i", 0.3348, 0.535, 0.369], ["F", "2i", 0.3643, 0.7205, 0.8674], ["F", "2i", 0.3528, 0.1071, 0.6304]], "relaxed_in": "r²SCAN+U+rVV10 (U = 1.7 eV on Mn)", "starting_structure": "a calculated one from the Alexandria database"}, "values": {"sites": {"Sb": {"isomer_shift_mm_per_s": 9.64, "quadrupole_coupling_mm_per_s": -2.49, "Vzz_1e21_V_per_m2": 5.68, "asymmetry": 0.24, "Vzz_axis": "at 62° to its shortest bond (to F)", "contact_hyperfine_field_T": null}}}, "ground_state": {"method": "r²SCAN+U+rVV10", "program": "dft", "energy_above_hull_meV_per_atom": 0, "magnetic_order": "antiferromagnetic"}, "notes_on_the_results": {"notes": ["At Sb the calculation gives a contact hyperfine field of size 6.2 T.", "By Löwdin's projections, Sb's valence shell holds 0.88 s and 1.45 p electrons, of which the p orbital along the axis of Vzz holds 0.48 electrons, and the two across it 0.49 each on average. These counts move charge from anions to cations, so they compare only between sites with like neighbours, and to about 0.03 electron. In our tests an imbalance of under 0.2 electron followed the gradient poorly. In a few test crystals an s electron was worth about −19 mm/s of shift, and a p electron +1."]}, "run_times": {"this_property": ["r²SCAN+rVV10 single point, 2 runs (30 atoms, spin-polarised): 9 s (24 k-points) and 27 s (108 k-points) on 16 vCPUs (AMD EPYC).", "r²SCAN+rVV10 single point with electric field gradients (30 atoms, 108 k-points, spin-polarised): 56 s on 16 vCPUs (AMD EPYC).", "r²SCAN+rVV10 single point (30 atoms, 108 k-points, spin-polarised): 68 s on 16 vCPUs (AMD EPYC).", "Together these used 43 vCPU-minutes."]}}